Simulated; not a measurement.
{"formula": "CrVS3", "space_group": "R-3", "property": "magnetocrystalline anisotropy and orbital moments", "method": {"name": "r²SCAN with spin–orbit coupling, in the projected form, by second variation, without the spins' canting", "program": "dft", "known_error": "Our tests hardly cover such a crystal, and so don't give its error. r²SCAN has no unique form for spins that can tilt. On 60 random magnets with small cells, in the DFT code but with older PAW data and coarser k-meshes, the spin–orbit part in its multicollinear form, which we trust less, differed from the projected form's by a median of 21%, and had the other sign for 6."}, "notes": ["These values belong to the calculated collinear order, which may well not be the real one, and another order would have others.", "The anisotropy is for 0 K, and includes the dipolar energy. We haven't tested the orbital moments against measurements.", "The remaining notes are on the crystal's structure and ground state.", "r²SCAN can choose the wrong magnetic order, or give one to a crystal that really has none."], "caution": "Some of these results are doubtful; see the notes after them.", "structure": {"cell": {"a": 5.99, "c": 16.458}, "sites": [["Cr", "6c", 0, 0, 0.1583], ["V", "6c", 0, 0, 0.3402], ["S", "18f", -0.0153, 0.3344, 0.5822]], "relaxed_in": "r²SCAN", "starting_structure": "a calculated one from the Alexandria database"}, "values": {"anisotropy_constant_MJ_per_m3": 0.053, "anisotropy_energy_meV_per_magnetic_atom": 0.014, "easy_axis": "[−0.57 1 0.33]", "hard_axis": "[1 0.20 0.33]", "direction_is_clear_of_the_known_error": false, "orbital_moments_μB": {"spins along [−0.57 1 0.33]": {"Cr": -0.013, "V": -0.025}, "spins along [0.81 1 −0.17]": {"Cr": -0.014, "V": -0.023}}}, "ground_state": {"method": "r²SCAN", "program": "dft", "energy_above_hull_meV_per_atom": 31, "magnetic_order": "antiferromagnetic"}, "notes_on_the_results": {"notes": ["In the calculated order, spins are parallel out to 2.99 Å, and opposed in 2/3 of the V–V pairs at 3.47 Å and in 1/3 of the Cr–Cr pairs at 3.47 Å. The real crystal's pattern can be another.", "These values may be far off, even in sign, since it is an insulator whose V has 2 of one spin's d orbitals, and none of the other's, over 80% full.", "Spin–orbit coupling is added to the collinear state by second variation. In r²SCAN the spin moments within atomic spheres are Cr ±2.66; V ±1.60; S ±0.08, ±0.05 and 0.00 μB. The magnetic atoms are taken to be those of Cr and V. Without spin–orbit coupling, and on a rough k-mesh, the gap is about 0.6 eV.", "The easiest direction comes out as [−0.57 1 0.33]. Spins along [0.81 1 −0.17] cost 0.0141 meV per magnetic atom more, and along [1 0.20 0.33], the hardest, 0.0475. The barrier between the first two is K = 0.053 MJ/m³, to within about 0.001 from the k-points and their smearing. K is less than semilocal functionals usually miss by in an insulator, so which direction is easier isn't settled. The order has less symmetry than the crystal, and this is for the domain whose spins are reversed by the shortest step along [110] and kept by that along b.", "In meV per magnetic atom, the energy along [0.81 1 −0.17] less that along [−0.57 1 0.33] is made of +0.0058 from spin–orbit coupling in second variation and +0.0084 from the dipolar fields between the atoms (without a sample's shape). Half the change in each element's spin–orbit energy is Cr −0.0029, V +0.0042, S +0.0045. That splits what two elements cause together equally between them, and would add up to the first part if second order were exact.", "Orbital moments are means over a site's atoms, projected on orthogonalised (Löwdin) atomic orbitals, in second variation, and positive where parallel to the atom's spin.", "The dipolar part is summed over the spin density of the run without spin–orbit coupling. It leaves out each atom's field on itself, taking an atom to be all the points that lie nearest to it.", "In its projected form, r²SCAN sees the spin density only along the direction that is being tested, so a tilt of the spins away from that direction has no exchange field. Symmetry lets the spins cant when they lie along some of these directions. The projected form leaves out the energy of that canting, which can exceed the whole anisotropy, and reverse its sign. Second variation in the multicollinear form, which includes canting but can also give an ion a false anisotropy, above all one of spin ½, would make the whole energy along [0.81 1 −0.17] less that along [−0.57 1 0.33] +0.0066 meV per magnetic atom, in place of +0.0141, and [1 0.06 −0.67] the easiest direction.", "The finest k-mesh has 480 points, with a smearing of 0.05 eV. The directions are compared by their free energies at that smearing. The PAW data and the cutoff, of 528 eV, are the defaults of the DFT code.", "The remaining notes are on the crystal's structure and ground state.", "Another structure of this formula, one from Alexandria in space group P2_1/m, lies 20 meV per atom below the crystal.", "In its magnetic order, a distortion strains the crystal by up to 1.6% and shifts atoms by up to 0.08 Å, which is averaged out in the structure that is given.", "Without a U, the gap in r²SCAN of a compound with moments on an open d shell can be several times too narrow."]}, "run_times": {"this_property": ["r²SCAN single point (20 atoms, 60 k-points, spin-polarised): 19 s on 8 vCPUs (Intel Xeon).", "NumPy and SciPy, dipolar sum over the spin density: 7 s on 8 vCPUs (Intel Xeon).", "r²SCAN single point with force-theorem magnetic anisotropy, continued from the converged state, 2 runs (20 atoms, 60 k-points, 480-point k-mesh for the non-self-consistent bands, spin-polarised): 4.9 to 5.9 min each on 8 vCPUs (Intel Xeon).", "Together these used 90 vCPU-minutes."]}}